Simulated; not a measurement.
{"formula": "Ba2MgSi2O7", "space_group": "C2/c", "property": "point defect", "of": {"defect": "Ba on Mg's site"}, "method": {"name": "HSE06 supercell at one k-point, with the atoms held where r²SCAN left them after a search in PBEsol, and corrected for its size", "program": "VASP 6.6.1, with our DFT code for the band gap and the permittivities, and pydefect 0.10.1 for the correction", "known_error": "This sort of defect wasn't checked systematically, but donors' levels deeper than 0.1 eV were 0.3 eV from measured ones on average, and anion vacancies' 0.5 eV; it binds localised holes less deeply than our study in r²SCAN, by up to 2 eV in the widest gaps."}, "notes": ["Charges from +2 to −2 were calculated, in a supercell of 72 atoms whose images lie 9.6 Å apart. There, at one mean-value k-point, away from Γ, VASP relaxed 16 defect structures with PBEsol, and then, with r²SCAN, the best at each charge that the defect held. A relaxation stops, often at its first step in the second functional, once it is predicted to gain under 4 meV more in the first or 8 meV in the second, and that gain is counted. One that runs out of steps may have up to 50 meV left. The size correction (after Kumagai and Oba) uses a static permittivity of 7.3 to 9.7 by axis.", "An electron that might trap itself beside it wasn't sought.", "The remaining notes are on the crystal's structure and ground state.", "The gap in r²SCAN is typically 20 to 30% too narrow, by our tests."], "caution": "Some of these results are doubtful; see the notes after them.", "values": {"stable_charges": null, "transition_levels": null}, "structure": {"cell": {"a": 8.429, "b": 10.739, "c": 8.463, "beta": 110.77}, "sites": [["Ba", "8f", 0.2264, 0.0437, 0.4742], ["Mg", "4e", 0, 0.7417, 0.25], ["Si", "8f", 0.1145, 0.2835, 0.1367], ["O", "4e", 0, 0.3343, 0.25], ["O", "8f", 0.0291, 0.3523, 0.9551], ["O", "8f", 0.1105, 0.1337, 0.132], ["O", "8f", 0.1983, 0.1567, 0.7673]], "relaxed_in": "r²SCAN", "starting_structure": "a calculated one from the Materials Project"}, "ground_state": {"method": "r²SCAN", "program": "our DFT code", "energy_above_hull_meV_per_atom": 0, "magnetic_order": "none"}, "notes_on_the_results": {"notes": ["VASP then ran HSE06 on three of the defect's structures and on the perfect cell, with the atoms held. Those are the states that were stable in r²SCAN or might become so, and the hybrid hasn't tested any other charge. The valence-band top is the perfect cell's highest level, moved by r²SCAN's step from its k-point to the true top, and the gap of 6.3 eV is HSE06's by our DFT code.", "Its levels in HSE06 aren't settled, since the study in r²SCAN, with self-interaction taken out, traps a hole on it, and the hybrid binds it less than that study does, and by under 0.6 eV if at all, on a structure from that study.", "Counting from the valence-band top, the study from r²SCAN's energies, in the same gap, has (+1/0) at 1.09 eV. That study's energy at a charge of +1 isn't plain r²SCAN's, whose self-interaction tends to spread a carrier. The trapped hole's energy is taken from its orbital, as calculated in the same structure without that carrier.", "These further numbers aren't settled. By HSE06's own states, at +1, 0 and −1, (+1/0) lies 0.36 eV above the valence-band top.", "Another form of this crystal is 1 meV per atom lower, so this one may be unstable to a distortion that this supercell can't hold."]}, "run_times": {"this_property": ["Our DFT code, r²SCAN single point (24 atoms, 30 k-points): 12 s on 4 vCPUs (AMD EPYC).", "Our DFT code, HSE06 single point with band energies (24 atoms, 18 k-points, bands at 1 k-point): 72 s on 16 vCPUs (AMD EPYC).", "Our DFT code, r²SCAN single point with band energies (24 atoms, 63 k-points, bands at 4 k-points): 9 s on 16 vCPUs (AMD EPYC).", "Our DFT code, r²SCAN DFPT Γ-point phonons, permittivity and Born charges with their ground state (24 atoms, 30 k-points, further k-points of its own for the field's response): 49 s on 16 vCPUs (AMD EPYC).", "pydefect, finite-size charge corrections, 20 runs: 2 to 5 s each on 4 vCPUs (AMD EPYC), summing to 46 s.", "Its runs, timed or not, include those on the perfect crystal, and the semilocal search for the defect's structures."]}}